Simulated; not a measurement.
{"fragment": "H", "formula": "H", "face": "Mo(321)", "about": "Part of a network of reactions for the thermal atomic layer deposition of Mo on itself. The slab was cut from the crystal at rev-vdW-DF2's lattice (a = 3.149 Å), and is 8.2 Å thick, with its lowest 45% of atoms held. It has narrow (110) terraces, between close-packed steps. In rev-vdW-DF2's tests of this slab with Cl, CO and an adatom, a finer k-mesh than the energies' moved an energy of adsorption by up to 0.02 eV (0.9%), a wider cell (where the site was the same) by 0.010 eV (0.5%), and more held layers by 0.007 eV (0.4%), where the percentages are of those energies' mean size.", "method": "Plane-wave PAW DFT. rev-vdW-DF2 made the structures and vibrations, from starts that learned potentials proposed, and r²SCAN+rVV10, optB88-vdW and RPBE are single points on those structures. optB88-vdW is close kin to rev-vdW-DF2, so their agreement shows little, and RPBE has no dispersion, so it binds large fragments too weakly. A star marks what is adsorbed. Each fragment is alone in its cell on a clean face, where a film that grows is crowded and rough. Energies are electronic, with no zero-point energy unless they say so. The slab is Mo66, with its lowest 30 atoms held, in a cell of 1.11 nm² by 22.5 Å, with a dipole correction. Its k-mesh is 2×2 shifted for structures and 3×3 for energies, which are extrapolated from a Gaussian smearing of 0.2 eV. Each energy had a search for lower electronic states. rev-vdW-DF2's also tested for a magnet, and the other methods have spin only where it found one. Free molecules and solids were relaxed in rev-vdW-DF2 too, in cells and meshes of their own, and each method has one cutoff for them and the slab. Atoms count as bonded within 1.22 times the sum of their covalent radii plus 0.1 Å, and hollows of different stacking aren't told apart. Wavenumbers are with the slab held still, so by the reduced mass the stretch of a bond to one of its atoms is too low, by up to about half where that atom is much the lighter.", "search": "The learned potential PET-MAD relaxed 32 starts, which were made by docking it at random sites. Another learned potential relaxed 48 more starts. DFT relaxed 4 of the proposed structures.", "known_errors": ["Against 9 binding energies of H, O and small molecules on Ru, Rh and Ir, derived from measurements, the mean absolute error was 0.33 eV (29% of the mean size) in rev-vdW-DF2, 0.49 (43%) in r²SCAN+rVV10, 0.33 (29%) in optB88-vdW and 0.29 (25%) in RPBE. In rev-vdW-DF2, all of them were too strong. RPBE's error is mostly that of NH₃ and two alkanes, which it binds too weakly or not at all. In rev-vdW-DF2, 7 differences between them of over 0.2 eV (0.61 on average) were 25% off, and 100% had the right sign. So rev-vdW-DF2 missed our pass mark (0.2 eV and 25%, with differences under 50% off and 85% right in sign). Trends between faces are barely tested. No measured case had a halogen, a precursor or a large ligand, or was on Mo or a compound.", "A random 75 early fragments were searched again, about three times as hard and from another seed. In rev-vdW-DF2 that found a state over 0.1 eV lower (3% of a mean formation energy) in 6 of them, by at most 0.8 eV. The larger ones among them had had about 50 to 65 starts on PET-MAD, where later ones have 112."], "formation_energy_eV": {"reaction": "0.5 H2(g) → H*", "rev-vdW-DF2": -0.77, "r²SCAN+rVV10": -0.9, "optB88-vdW": -0.75, "RPBE": -0.69, "range": "0.21 eV, 27% of their mean size (0.15 eV without RPBE)", "signs": "agree"}, "in_rev-vdW-DF2": {"bonded": "H to 2 Mo", "bonds_to_the_slab_Å": {"H1–Mo(s)": [1.9, 1.9]}, "bader_charge_e": -0.46, "work_function_eV": {"clean": 4.45, "with_it": 4.55}, "d_band_centre_of_the_bonded_atoms_when_clean_eV": -0.15, "largest_move_of_a_slab_atom_Å": 0.08, "wavenumbers_cm-1": "348 1170 1263", "poses_and_their_eV_above_it_on_the_structures_mesh": [["H to 2 Mo", 0.0], ["H to 3 Mo", 0.07], ["H to 3 Mo", 0.09], ["H to 3 Mo", 0.21]], "structure_Å": "H1 0.00 0.00 1.38; Mo(s) -0.98 0.96 0.06; Mo(s) 0.95 -0.94 0.03"}, "run_times": ["a search for a fragment's poses with the learned potential PET-MAD (67 atoms): 62 s on 16 vCPUs (AMD EPYC).", "relaxations with a learned potential, and not DFT (67 atoms): 6 s on one shared H100.", "rev-vdW-DF2 relaxation of a slab, 5 runs (66 to 67 atoms): 29 to 85 s each on 16 vCPUs (AMD EPYC).", "rev-vdW-DF2 single point on a slab, with a search for lower electronic states, 4 runs (66 to 67 atoms): 15 to 410 s each on 16 vCPUs (AMD EPYC).", "r²SCAN+rVV10 single point on a slab, with a search for lower electronic states, 2 runs (66 to 67 atoms): 109 to 266 s each on 16 vCPUs (AMD EPYC).", "optB88-vdW single point on a slab, with a search for lower electronic states, 2 runs (66 to 67 atoms): 31 to 58 s each on 16 vCPUs (AMD EPYC).", "RPBE single point on a slab, with a search for lower electronic states, 2 runs (66 to 67 atoms): 29 to 64 s each on 16 vCPUs (AMD EPYC).", "rev-vdW-DF2 force constants of an adsorbate by finite differences in the DFT code (67 atoms): 99 s on 16 vCPUs (AMD EPYC)."]}